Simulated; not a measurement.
{"formula": "Sr4SnRuO8", "space_group": "P4/mmm", "property": "electric field gradients and quadrupole couplings", "method": {"name": "r²SCAN", "program": "dft", "known_error": "In our tests on 74 crystals, none a known magnet or with a U, 83 quadrupole couplings lay typically 10% from the measured ones, but small ones can be far off, and in four salts with nearly degenerate d orbitals Fe's Mössbauer splittings were mostly 1.6 to 3 times too large."}, "notes": ["The gradients are for atoms at rest. Vzz is the tensor's principal value of largest size. A coupling is the size of eQVzz/h, for the isotope's tabulated quadrupole moment Q (Stone, IAEA, INDC(NDS)-0833, 2021). A site's number counts its element's sites in the structure's order.", "Spin–orbit coupling is left out, which can move the gradients at and beside Sn. In our tests it moved some heavy elements' by next to nothing, and Bi's in Bi₂Se₃ by over half.", "The gradients are those of the magnetic state, whose order, uneven filling of the orbitals or slight distortion can give a site a gradient or an asymmetry that the structure's symmetry forbids. Where it makes a site's atoms differ, the largest is given. An NQR line leaves out the hyperfine field of that order, which would split it.", "The remaining notes are on the crystal's structure and ground state.", "Without a U, r²SCAN can turn an insulating oxide or halide with moments into a metal.", "The magnetic orders were compared without spin–orbit coupling, which is strong on Ru, and can change which is lowest.", "r²SCAN can give a metal moments that are too large, or that the real one lacks, and can choose the wrong order."], "caution": "Some of these results are doubtful; see the notes after them.", "structure": {"cell": {"a": 3.975, "c": 12.648}, "sites": [["Sr", "2g", 0, 0, 0.3572], ["Sr", "2h", 0.5, 0.5, 0.1493], ["Sn", "1a", 0, 0, 0], ["Ru", "1d", 0.5, 0.5, 0.5], ["O", "2e", 0, 0.5, 0.5], ["O", "2f", 0, 0.5, 0], ["O", "2g", 0, 0, 0.1649], ["O", "2h", 0.5, 0.5, 0.3399]], "relaxed_in": "r²SCAN", "starting_structure": "a calculated one, made by putting other elements into a structure from the Materials Project or the Crystallography Open Database and relaxing it with the learned potential PET-OMat"}, "values": {"sites": {"Sr1": {"Vzz_1e21_V_per_m2": -5.07, "asymmetry": 0.0, "isotope": "87Sr", "quadrupole_coupling_size_MHz": 37.4, "highest_NQR_line_MHz": 6.23}, "Sr2": {"Vzz_1e21_V_per_m2": -4.72, "asymmetry": 0.0, "isotope": "87Sr", "quadrupole_coupling_size_MHz": 34.8, "highest_NQR_line_MHz": 5.8}, "Sn": {"Vzz_1e21_V_per_m2": -0.01}, "Ru": {"Vzz_1e21_V_per_m2": -6.48, "asymmetry": 0.0, "isotope": "101Ru", "quadrupole_coupling_size_MHz": 72.1, "highest_NQR_line_MHz": 21.6}, "O1": {"Vzz_1e21_V_per_m2": 10.3, "asymmetry": 0.04, "Vzz_axis": "at right angles to c (towards a neighbouring Ru)", "isotope": "17O", "quadrupole_coupling_size_MHz": 6.35, "highest_NQR_line_MHz": 1.9}, "O2": {"Vzz_1e21_V_per_m2": 7.88, "asymmetry": 0.05, "Vzz_axis": "at right angles to c (towards a neighbouring Sn)", "isotope": "17O", "quadrupole_coupling_size_MHz": 4.88, "highest_NQR_line_MHz": 1.46}, "O3": {"Vzz_1e21_V_per_m2": 3.77, "asymmetry": 0.0, "Vzz_axis": "along c (towards a neighbouring Sn)", "isotope": "17O", "quadrupole_coupling_size_MHz": 2.33, "highest_NQR_line_MHz": 0.7}, "O4": {"Vzz_1e21_V_per_m2": 5.66, "asymmetry": 0.0, "Vzz_axis": "along c (towards a neighbouring Ru)", "isotope": "17O", "quadrupole_coupling_size_MHz": 3.5, "highest_NQR_line_MHz": 1.05}}}, "ground_state": {"method": "r²SCAN", "program": "dft", "energy_above_hull_meV_per_atom": 15, "magnetic_order": "ferromagnetic", "kind_of_order_is_decided_in_this_method": false}, "notes_on_the_results": {"notes": ["By Löwdin's projections, O1's p orbital along the axis of Vzz holds 1.49 electrons, and the two across it 1.73 each on average; O2's p orbital along the axis of Vzz holds 1.56 electrons, and the two across it 1.78 each on average; O4's p orbital along the axis of Vzz holds 1.55 electrons, and the two across it 1.71 each on average. These counts move charge from anions to cations, so they compare only between sites with like neighbours, and to about 0.03 electron. In our tests such counts followed large changes of a gradient, but not always those of about 10%.", "At Sr1, Sr2, Sn and Ru, a coarser mesh of k-points may change the gradient by up to a quarter, or by 0.04 × 10²¹ V/m² where it is small.", "At Sn the asymmetry comes out as 0.00. Only Vzz is given as a value, and it shows only that the gradient is near zero, since in a metal so small a one may be mostly the k-mesh's noise.", "The remaining notes are on the crystal's structure and ground state.", "The magnetic order is undecided, since the lowest states are too close to rank with confidence."]}, "run_times": {"this_property": ["r²SCAN single point with electric field gradients, 2 runs (14 atoms, spin-polarised): 26 s (486 k-points) and 35 s (972 k-points) on 16 vCPUs (AMD EPYC).", "r²SCAN single point (14 atoms, 512 k-points, spin-polarised): 18 s on 16 vCPUs (AMD EPYC).", "Together these used 21 vCPU-minutes."]}}